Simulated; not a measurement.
{"material": "Sr on BP(110)", "family": "semiconductors under one contact", "design": {"semiconductor": "BP", "face": "(110)", "contact": "Sr"}, "name": "Sr on BP(110)", "semiconductor": "BP", "semiconductor_face": "(110)", "contact": "Sr", "contact_structure": "fcc", "contact_space_group": "Fm-3m", "spin": "none, so any magnetic order is left out", "terminating_element": null, "segregated_element": null, "method": "Periodic cells of alternating semiconductor and contact, each with two interfaces and its own orientation of the contact, which takes the strain. The learned potential PET-MAD chose each cell's endings and arrangement. Our DFT code then relaxed all but the semiconductor's middle in r²SCAN (PAW, 480 eV). A barrier joins r²SCAN's Fermi level to the bulk's HSE06 band edges through the electrostatic potential in that middle, with spin–orbit coupling in the valence edge. It and the interface energy are means of the cell's two interfaces. The interface energy is against the bulk semiconductor and the strained contact, whose strain energy is the learned potential's, at the chemical potentials given, which are in the middle of any range that is left free, and against the pure element for any added atoms. That with no reservoir has each cell at the potentials that favour it least, of those that the two crystals allow. A relaxation has settled once its forces are under 0.12 eV/Å and the next step promises under 0.03 eV, or once they are under 0.35 eV/Å and two steps have gained under 0.03 eV.", "check_against_measurements": {"summary": "The calculated electron barriers were compared with 84 published values, for cleanly laid metals and a few silicides on 16 semiconductors, and their difference between two semiconductors under one contact was 0.42 eV off (root mean square), or 0.38 eV without two partly finished cases. Diamond, SiC, GaN and ZnO were then set aside, as their barriers had been 0.6 to 1.2 eV off in separate checks of changing the contact, and on the other eleven it was 0.30 eV off, against 0.58 eV for predicting none, with barriers that were 0.16 eV too low on average, and nearly 0.4 eV on ZnS, ZnTe and CdTe. The difference between two contacts on one III–V crystal was worse than predicting none, and so was that between two nitrides or other such compounds on Si or Ge. On Ge, counting a later comparison, six of the seven contacts that were calculated under 0.35 eV measure 0.49 to 0.60. The ordered alloys, InAs, GaSb, AlSb, AlP, BP, BAs, BeTe, CdSe, the polar faces of CdS, compound contacts on any of these but Si and Ge, hole barriers, interface energies and the effect of changing the face are unchecked.", "properties": {"electron barrier": {"bar": "missed, with an error in a change of 0.42 eV, against a bar of 0.40 and 1.50 for predicting no change, once two partly finished cases are counted", "least_change_taken_as_resolved": "0.45 eV"}}, "failed": {"a barrier's change between two contacts on one III–V crystal": "an error in a change of 0.22 eV, against a bar of 0.40 and 0.17 for predicting no change", "a barrier's change between two nitrides or other such compounds on Si or Ge": "an error in a change of 0.36 eV, against a bar of 0.40 and 0.26 for predicting no change"}}, "notes": ["every interface is clean and at 0 K; the search lets the outer 3 to 4 Å of each crystal mix, which for a reactive metal can take up most or all of the contact, as that may be only 11 Å thick", "the search is short and can miss the lowest arrangement, and the barriers have no image lowering or band bending", "the k-mesh is shifted to leave out the zone's centre, so states at a band's very edge aren't sampled; a negative barrier means that the Fermi level lies in the band, and its size is rough", "VASP supplied the band edges' small steps from the k-mesh to the true extrema, and the spin–orbit shift"], "caution": "Some of these results are doubtful; see the notes after them.", "electron_barrier_eV": 1.2, "hole_barrier_eV": 0.74, "hse06_band_gap_eV": 1.95, "interface_energy_J_per_m2": -0.1, "interface_energy_with_no_reservoir_J_per_m2": 0.3, "values_are": "means over the cells", "cells_without_a_result": 0, "barrier_standard_error_eV": 0.1, "barrier_standard_error_is": "from the 0.14 eV by which such a contact's cells usually scatter", "chemical_potentials_against_the_elements_eV": {"B": -0.48, "P": -0.48, "Sr": 0.0}, "cells": [{"contact_face": "(110)", "contact_strains_percent": [5.1, 5.1], "area_angstrom2": 58.1, "formula": "B48P54Sr15", "electron_barrier_eV": 1.18, "hole_barrier_eV": 0.76, "interface_energy_J_per_m2": -0.26, "k_mesh": [4, 4, 1], "largest_force_eV_per_angstrom": 0.202, "relaxation_settled": true, "thickest_mixed_layer_angstrom": 3.6, "contact_atoms": 15, "contact_atoms_over_3.6_angstrom_from_the_semiconductors": 2, "structure_from_the_learned_potential": {"lattice_angstrom": [[6.409, 4.532, 0.0], [-6.409, 4.532, 0.0], [-1.874, 1.826, 33.779]], "species": ["Sr", "Sr", "P", "Sr", "P", "Sr", "P", "B", "P", "P", "P", "B", "B", "P", "B", "B", "B", "B", "P", "P", "P", "B", "P", "P", "P", "P", "B", "B", "B", "B", "P", "B", "P", "B", "P", "B", "P", "B", "P", "B", "P", "B", "P", "B", "P", "B", "P", "B", "P", "B", "P", "B", "P", "B", "P", "B", "P", "B", "P", "B", "P", "B", "P", "B", "P", "B", "P", "B", "P", "B", "P", "B", "P", "B", "P", "B", "P", "B", "P", "B", "P", "B", "P", "B", "P", "B", "P", "B", "P", "B", "P", "B", "P", "B", "B", "P", "B", "B", "P", "P", "P", "B", "P", "P", "Sr", "Sr", "Sr", "Sr", "P", "P", "Sr", "Sr", "Sr", "Sr", "Sr", "Sr", "Sr"], "cartesian_positions_angstrom": [[0.996, 1.744, -14.029], [-0.024, 5.599, -13.04], [-0.115, 8.483, -12.636], [-3.518, 3.092, -12.225], [-0.487, 3.064, -11.8], [3.444, 3.573, -11.574], [-1.396, 1.443, -10.591], [0.042, 0.081, -10.634], [1.536, 5.58, -10.515], [-4.73, 5.702, -10.543], [-1.611, 5.639, -10.396], [-0.057, 4.454, -10.365], [-3.207, 4.759, -10.005], [0.004, 7.961, -8.958], [1.572, 6.75, -8.901], [-1.589, 6.833, -8.807], [-1.557, 2.282, -8.816], [1.632, 2.277, -8.81], [-3.208, 3.326, -8.802], [0.023, 3.399, -8.758], [3.217, 3.401, -8.733], [-6.403, 4.524, -7.274], [1.6, 5.681, -7.222], [4.816, 5.658, -7.232], [-1.59, 5.681, -7.212], [1.603, 1.128, -7.224], [-3.203, 4.538, -7.206], [3.203, 4.548, -7.197], [0.018, 4.543, -7.178], [1.605, 6.807, -5.617], [0.005, 3.392, -5.597], [-1.607, 6.8, -5.604], [-3.195, 3.397, -5.61], [-1.594, 2.263, -5.612], [3.202, 3.408, -5.602], [1.607, 2.264, -5.615], [-0.002, 7.932, -5.635], [-3.205, 4.532, -4.006], [1.602, 5.665, -4.006], [0.0, 0.0, -4.006], [-1.602, 5.665, -4.006], [0.0, 4.532, -4.006], [-1.602, 1.133, -4.006], [3.205, 4.532, -4.006], [1.602, 1.133, -4.006], [-1.602, 6.798, -2.403], [-3.205, 3.399, -2.403], [1.602, 2.266, -2.403], [0.0, 7.931, -2.403], [1.602, 6.798, -2.403], [0.0, 3.399, -2.403], [-1.602, 2.266, -2.403], [3.205, 3.399, -2.403], [-6.409, 4.532, -0.801], [-1.602, 5.665, -0.801], [3.205, 4.532, -0.801], [1.602, 1.133, -0.801], [-3.205, 4.532, -0.801], [1.602, 5.665, -0.801], [0.0, 4.532, -0.801], [-1.602, 1.133, -0.801], [1.602, 2.266, 0.801], [0.0, 7.931, 0.801], [-1.602, 2.266, 0.801], [3.205, 3.399, 0.801], [-1.602, 6.798, 0.801], [-3.205, 3.399, 0.801], [1.602, 6.798, 0.801], [0.0, 3.399, 0.801], [3.205, 4.532, 2.403], [1.602, 1.133, 2.403], [0.0, 4.532, 2.403], [-1.602, 1.133, 2.403], [0.0, 0.0, 2.403], [-1.602, 5.665, 2.403], [-3.205, 4.532, 2.403], [1.602, 5.665, 2.403], [-1.602, 2.266, 4.006], [3.205, 3.399, 4.006], [1.602, 6.798, 4.006], [0.0, 3.399, 4.006], [1.602, 2.266, 4.006], [0.0, 7.931, 4.006], [-1.602, 6.798, 4.006], [-3.205, 3.399, 4.006], [-0.012, 4.552, 5.607], [-1.598, 1.125, 5.623], [-3.193, 4.508, 5.619], [1.595, 5.668, 5.62], [3.201, 4.56, 5.579], [1.617, 1.107, 5.623], [-0.005, 0.008, 5.61], [-1.623, 5.661, 5.638], [1.574, 2.444, 6.982], [-1.6, 6.949, 7.048], [-0.02, 3.4, 7.21], [1.611, 6.808, 7.211], [-1.607, 2.243, 7.221], [0.004, 7.931, 7.235], [-3.175, 3.409, 7.247], [3.183, 3.395, 7.306], [3.136, 4.85, 8.615], [1.519, 5.831, 8.942], [4.81, 5.699, 8.983], [-4.712, 5.094, 9.138], [-0.346, 3.672, 10.138], [-1.359, 7.328, 9.971], [3.109, 5.876, 11.452], [2.199, 2.845, 11.644], [-2.107, 3.924, 12.638], [1.25, 0.165, 12.875], [0.688, 4.139, 13.982], [-2.404, 6.635, 13.955], [-2.434, 2.459, 15.227], [6.307, 3.516, 16.329], [2.392, 1.619, 17.498], [2.609, 5.79, 18.704]]}, "structure_relaxed_in_r2scan": {"lattice_angstrom": [[6.409, 4.532, 0.0], [-6.409, 4.532, 0.0], [-2.064, 1.711, 34.11]], "species": ["Sr", "Sr", "P", "Sr", "P", "Sr", "P", "B", "P", "P", "P", "B", "B", "P", "B", "B", "B", "B", "P", "P", "P", "B", "P", "P", "P", "P", "B", "B", "B", "B", "P", "B", "P", "B", "P", "B", "P", "B", "P", "B", "P", "B", "P", "B", "P", "B", "P", "B", "P", "B", "P", "B", "P", "B", "P", "B", "P", "B", "P", "B", "P", "B", "P", "B", "P", "B", "P", "B", "P", "B", "P", "B", "P", "B", "P", "B", "P", "B", "P", "B", "P", "B", "P", "B", "P", "B", "P", "B", "P", "B", "P", "B", "P", "B", "B", "P", "B", "B", "P", "P", "P", "B", "P", "P", "Sr", "Sr", "Sr", "Sr", "P", "P", "Sr", "Sr", "Sr", "Sr", "Sr", "Sr", "Sr"], "cartesian_positions_angstrom": [[0.996, 1.84, -14.061], [-0.21, 5.587, -12.959], [-0.083, 8.512, -12.571], [-3.523, 3.046, -12.279], [-0.496, 3.06, -11.753], [3.45, 3.57, -11.582], [-1.407, 1.424, -10.565], [0.036, 0.068, -10.592], [1.546, 5.531, -10.465], [-4.741, 5.687, -10.508], [-1.629, 5.648, -10.346], [-0.078, 4.449, -10.346], [-3.218, 4.748, -9.975], [-0.003, 7.957, -8.931], [1.562, 6.742, -8.886], [-1.602, 6.844, -8.78], [-1.567, 2.257, -8.792], [1.62, 2.282, -8.788], [-3.213, 3.293, -8.799], [0.003, 3.389, -8.741], [3.195, 3.418, -8.746], [-6.404, 4.515, -7.257], [1.584, 5.669, -7.214], [4.815, 5.641, -7.219], [-1.596, 5.664, -7.202], [1.595, 1.119, -7.219], [-3.21, 4.535, -7.205], [3.193, 4.55, -7.188], [0.003, 4.535, -7.173], [1.597, 6.803, -5.616], [0.001, 3.392, -5.592], [-1.61, 6.799, -5.606], [-3.202, 3.389, -5.606], [-1.596, 2.258, -5.617], [3.196, 3.401, -5.599], [1.6, 2.26, -5.611], [-0.004, 7.928, -5.626], [-3.205, 4.532, -4.006], [1.602, 5.665, -4.006], [0.0, 0.0, -4.006], [-1.602, 5.665, -4.006], [0.0, 4.532, -4.006], [-1.602, 1.133, -4.006], [3.205, 4.532, -4.006], [1.602, 1.133, -4.006], [-1.602, 6.798, -2.403], [-3.205, 3.399, -2.403], [1.602, 2.266, -2.403], [0.0, 7.931, -2.403], [1.602, 6.798, -2.403], [0.0, 3.399, -2.403], [-1.602, 2.266, -2.403], [3.205, 3.399, -2.403], [-6.409, 4.532, -0.801], [-1.602, 5.665, -0.801], [3.205, 4.532, -0.801], [1.602, 1.133, -0.801], [-3.205, 4.532, -0.801], [1.602, 5.665, -0.801], [0.0, 4.532, -0.801], [-1.602, 1.133, -0.801], [1.602, 2.266, 0.801], [0.0, 7.931, 0.801], [-1.602, 2.266, 0.801], [3.205, 3.399, 0.801], [-1.602, 6.798, 0.801], [-3.205, 3.399, 0.801], [1.602, 6.798, 0.801], [0.0, 3.399, 0.801], [3.205, 4.532, 2.403], [1.602, 1.133, 2.403], [0.0, 4.532, 2.403], [-1.602, 1.133, 2.403], [0.0, 0.0, 2.403], [-1.602, 5.665, 2.403], [-3.205, 4.532, 2.403], [1.602, 5.665, 2.403], [-1.602, 2.266, 4.006], [3.205, 3.399, 4.006], [1.602, 6.798, 4.006], [0.0, 3.399, 4.006], [1.602, 2.266, 4.006], [0.0, 7.931, 4.006], [-1.602, 6.798, 4.006], [-3.205, 3.399, 4.006], [-0.012, 4.558, 5.614], [-1.597, 1.125, 5.611], [-3.198, 4.511, 5.614], [1.601, 5.662, 5.608], [3.211, 4.566, 5.561], [1.62, 1.114, 5.627], [0.006, 0.02, 5.592], [-1.623, 5.665, 5.63], [1.577, 2.377, 7.072], [-1.61, 6.942, 7.054], [-0.002, 3.368, 7.186], [1.609, 6.809, 7.18], [-1.601, 2.239, 7.203], [0.015, 7.935, 7.191], [-3.164, 3.413, 7.247], [3.159, 3.418, 7.251], [3.092, 4.868, 8.584], [1.46, 5.822, 8.903], [4.761, 5.736, 9.001], [-4.738, 4.957, 9.208], [-0.288, 3.621, 10.151], [-1.345, 7.314, 9.819], [3.136, 5.882, 11.425], [2.28, 2.787, 11.58], [-1.998, 3.85, 12.767], [1.417, 0.175, 13.113], [0.805, 4.037, 13.999], [-1.998, 6.76, 13.544], [-2.369, 2.4, 15.344], [6.066, 3.013, 17.171], [2.067, 1.576, 17.32], [2.751, 5.514, 18.983]]}}, {"contact_face": "(100)", "contact_strains_percent": [5.1, -0.9], "area_angstrom2": 58.1, "formula": "B52P58Sr16", "electron_barrier_eV": 1.22, "hole_barrier_eV": 0.73, "interface_energy_J_per_m2": 0.06, "rough_electron_barriers_at_the_semiconductors_upper_and_lower_faces_from_the_field_in_its_middle_eV": [1.41, 1.04], "k_mesh": [4, 4, 1], "largest_force_eV_per_angstrom": 0.078, "relaxation_settled": true, "thickest_mixed_layer_angstrom": 3.0, "contact_atoms": 16, "contact_atoms_over_3.6_angstrom_from_the_semiconductors": 2, "structure_from_the_learned_potential": {"lattice_angstrom": [[-6.409, 0.0, 0.0], [-3.205, -9.064, 0.0], [-0.348, 2.135, 36.787]], "species": ["Sr", "Sr", "P", "Sr", "Sr", "Sr", "Sr", "P", "P", "P", "B", "P", "B", "P", "B", "B", "B", "P", "P", "B", "P", "P", "B", "P", "P", "B", "B", "P", "B", "B", "P", "B", "P", "B", "P", "B", "P", "B", "P", "B", "P", "B", "P", "B", "P", "B", "P", "B", "P", "B", "P", "B", "P", "B", "P", "B", "P", "B", "P", "B", "P", "B", "P", "B", "P", "B", "P", "B", "P", "B", "P", "B", "P", "B", "P", "B", "P", "B", "P", "B", "P", "B", "P", "B", "P", "B", "P", "B", "P", "B", "P", "B", "P", "B", "B", "B", "P", "P", "P", "P", "B", "P", "P", "B", "B", "P", "B", "B", "P", "B", "P", "P", "B", "P", "P", "Sr", "Sr", "Sr", "Sr", "P", "Sr", "Sr", "Sr", "Sr", "Sr", "Sr"], "cartesian_positions_angstrom": [[-6.916, -8.115, -15.112], [-4.47, -4.645, -15.227], [-7.853, -5.315, -14.523], [-1.388, -2.335, -13.903], [-3.293, -7.464, -12.937], [-4.594, -1.666, -11.737], [-6.496, -5.425, -11.686], [-1.92, -3.104, -10.746], [-8.02, -7.862, -10.504], [-4.791, -7.886, -10.447], [-3.208, -9.004, -10.437], [-3.852, -4.035, -10.24], [-6.402, -8.828, -10.157], [-6.341, -1.225, -8.968], [-1.58, -2.27, -8.931], [-4.67, -2.38, -8.833], [-8.03, -6.7, -8.839], [-3.162, -1.135, -8.829], [-6.407, -5.619, -8.79], [-4.847, -6.778, -8.763], [-3.293, -5.619, -8.741], [-1.596, -3.385, -7.263], [-6.381, -0.046, -7.26], [-8.036, -7.909, -7.25], [-4.788, -7.964, -7.223], [-6.424, -9.042, -7.216], [-6.407, -4.516, -7.202], [-4.797, -3.397, -7.181], [-3.203, -4.516, -7.15], [-8.011, -6.8, -5.615], [-6.406, -1.133, -5.624], [-4.798, -6.809, -5.614], [-3.21, -1.123, -5.614], [-4.807, -2.254, -5.599], [-6.406, -5.664, -5.61], [-1.603, -2.259, -5.634], [-3.197, -5.672, -5.588], [-6.409, -4.532, -4.006], [-8.012, -7.931, -4.006], [-3.205, -4.532, -4.006], [-4.807, -7.931, -4.006], [-3.205, 0.0, -4.006], [-4.807, -3.399, -4.006], [0.0, 0.0, -4.006], [-1.602, -3.399, -4.006], [-4.807, -2.266, -2.403], [-6.409, -5.665, -2.403], [-1.602, -2.266, -2.403], [-3.205, -5.665, -2.403], [-4.807, -6.798, -2.403], [-3.205, -1.133, -2.403], [-8.012, -6.798, -2.403], [-6.409, -1.133, -2.403], [-3.205, 0.0, -0.801], [-4.807, -3.399, -0.801], [0.0, 0.0, -0.801], [-1.602, -3.399, -0.801], [-3.205, -4.532, -0.801], [-4.807, -7.931, -0.801], [-6.409, -4.532, -0.801], [-8.012, -7.931, -0.801], [-4.807, -6.798, 0.801], [-3.205, -1.133, 0.801], [-8.012, -6.798, 0.801], [-6.409, -1.133, 0.801], [-1.602, -2.266, 0.801], [-3.205, -5.665, 0.801], [-4.807, -2.266, 0.801], [-6.409, -5.665, 0.801], [-3.205, -4.532, 2.403], [-4.807, -7.931, 2.403], [-6.409, -4.532, 2.403], [-8.012, -7.931, 2.403], [0.0, 0.0, 2.403], [-1.602, -3.399, 2.403], [-3.205, 0.0, 2.403], [-4.807, -3.399, 2.403], [-1.602, -2.266, 4.006], [-3.205, -5.665, 4.006], [-4.807, -2.266, 4.006], [-6.409, -5.665, 4.006], [-8.012, -6.798, 4.006], [-6.409, -1.133, 4.006], [-4.807, -6.798, 4.006], [-3.205, -1.133, 4.006], [0.001, -0.011, 5.621], [-1.606, -3.392, 5.61], [-3.211, -0.01, 5.623], [-4.809, -3.4, 5.621], [-6.408, -4.528, 5.616], [-8.014, -7.932, 5.596], [-3.211, -4.528, 5.615], [-4.809, -7.938, 5.607], [-8.017, -6.754, 7.15], [-4.812, -6.812, 7.209], [-1.608, -2.274, 7.222], [-6.401, -1.163, 7.23], [-6.402, -5.661, 7.222], [-3.22, -5.66, 7.221], [-3.224, -1.161, 7.234], [-4.812, -2.304, 7.254], [-8.022, -7.884, 8.716], [-4.816, -7.969, 8.776], [-9.587, -9.047, 8.789], [-6.458, -9.044, 8.796], [-1.607, -3.377, 8.82], [-6.429, -4.54, 8.85], [-3.197, -4.542, 8.849], [-4.81, -3.439, 8.911], [-8.033, -6.608, 10.127], [-5.968, -0.878, 10.55], [-3.683, -0.855, 10.565], [-4.801, -2.451, 10.569], [-6.546, -5.559, 10.598], [-3.116, -5.565, 10.594], [-4.837, -7.905, 11.602], [-1.635, -2.932, 11.733], [-4.88, -4.538, 12.833], [-4.91, -0.717, 13.335], [-6.789, -2.894, 14.589], [-7.8, -5.617, 15.655], [-1.423, -0.313, 15.852], [-4.686, -3.058, 16.653], [-4.434, 0.362, 18.699], [-4.302, -6.232, 19.146], [-7.909, -2.851, 19.262]]}, "structure_relaxed_in_r2scan": {"lattice_angstrom": [[-6.409, 0.0, 0.0], [-3.205, -9.064, 0.0], [-0.289, 2.136, 36.851]], "species": ["Sr", "Sr", "P", "Sr", "Sr", "Sr", "Sr", "P", "P", "P", "B", "P", "B", "P", "B", "B", "B", "P", "P", "B", "P", "P", "B", "P", "P", "B", "B", "P", "B", "B", "P", "B", "P", "B", "P", "B", "P", "B", "P", "B", "P", "B", "P", "B", "P", "B", "P", "B", "P", "B", "P", "B", "P", "B", "P", "B", "P", "B", "P", "B", "P", "B", "P", "B", "P", "B", "P", "B", "P", "B", "P", "B", "P", "B", "P", "B", "P", "B", "P", "B", "P", "B", "P", "B", "P", "B", "P", "B", "P", "B", "P", "B", "P", "B", "B", "B", "P", "P", "P", "P", "B", "P", "P", "B", "B", "P", "B", "B", "P", "B", "P", "P", "B", "P", "P", "Sr", "Sr", "Sr", "Sr", "P", "Sr", "Sr", "Sr", "Sr", "Sr", "Sr"], "cartesian_positions_angstrom": [[-7.016, -8.066, -15.287], [-4.468, -4.71, -15.284], [-7.927, -5.33, -14.52], [-1.418, -2.335, -13.978], [-3.31, -7.436, -12.937], [-4.638, -1.657, -11.74], [-6.536, -5.411, -11.685], [-1.94, -3.071, -10.734], [-8.027, -7.872, -10.497], [-4.796, -7.875, -10.451], [-3.21, -8.999, -10.451], [-3.878, -3.995, -10.212], [-6.406, -8.836, -10.171], [-6.352, -1.204, -8.96], [-1.583, -2.262, -8.931], [-4.668, -2.378, -8.847], [-8.016, -6.701, -8.831], [-3.158, -1.124, -8.806], [-6.395, -5.614, -8.804], [-4.846, -6.787, -8.758], [-3.296, -5.623, -8.744], [-1.589, -3.383, -7.266], [-6.381, -0.053, -7.267], [-8.039, -7.91, -7.248], [-4.786, -7.964, -7.222], [-6.423, -9.041, -7.203], [-6.404, -4.515, -7.205], [-4.793, -3.396, -7.187], [-3.197, -4.518, -7.156], [-8.012, -6.801, -5.614], [-6.404, -1.134, -5.627], [-4.795, -6.81, -5.613], [-3.211, -1.125, -5.607], [-4.807, -2.259, -5.6], [-6.404, -5.664, -5.617], [-1.603, -2.262, -5.635], [-3.196, -5.67, -5.589], [-6.409, -4.532, -4.006], [-8.012, -7.931, -4.006], [-3.205, -4.532, -4.006], [-4.807, -7.931, -4.006], [-3.205, 0.0, -4.006], [-4.807, -3.399, -4.006], [0.0, 0.0, -4.006], [-1.602, -3.399, -4.006], [-4.807, -2.266, -2.403], [-6.409, -5.665, -2.403], [-1.602, -2.266, -2.403], [-3.205, -5.665, -2.403], [-4.807, -6.798, -2.403], [-3.205, -1.133, -2.403], [-8.012, -6.798, -2.403], [-6.409, -1.133, -2.403], [-3.205, 0.0, -0.801], [-4.807, -3.399, -0.801], [0.0, 0.0, -0.801], [-1.602, -3.399, -0.801], [-3.205, -4.532, -0.801], [-4.807, -7.931, -0.801], [-6.409, -4.532, -0.801], [-8.012, -7.931, -0.801], [-4.807, -6.798, 0.801], [-3.205, -1.133, 0.801], [-8.012, -6.798, 0.801], [-6.409, -1.133, 0.801], [-1.602, -2.266, 0.801], [-3.205, -5.665, 0.801], [-4.807, -2.266, 0.801], [-6.409, -5.665, 0.801], [-3.205, -4.532, 2.403], [-4.807, -7.931, 2.403], [-6.409, -4.532, 2.403], [-8.012, -7.931, 2.403], [0.0, 0.0, 2.403], [-1.602, -3.399, 2.403], [-3.205, 0.0, 2.403], [-4.807, -3.399, 2.403], [-1.602, -2.266, 4.006], [-3.205, -5.665, 4.006], [-4.807, -2.266, 4.006], [-6.409, -5.665, 4.006], [-8.012, -6.798, 4.006], [-6.409, -1.133, 4.006], [-4.807, -6.798, 4.006], [-3.205, -1.133, 4.006], [0.006, -0.011, 5.618], [-1.602, -3.388, 5.616], [-3.209, -0.01, 5.622], [-4.805, -3.395, 5.623], [-6.404, -4.524, 5.612], [-8.011, -7.932, 5.593], [-3.208, -4.523, 5.612], [-4.804, -7.942, 5.607], [-8.012, -6.746, 7.141], [-4.804, -6.812, 7.2], [-1.601, -2.263, 7.224], [-6.394, -1.15, 7.234], [-6.39, -5.658, 7.217], [-3.218, -5.654, 7.219], [-3.216, -1.148, 7.244], [-4.805, -2.298, 7.26], [-8.018, -7.85, 8.717], [-4.804, -7.934, 8.796], [-9.57, -9.04, 8.796], [-6.458, -9.026, 8.806], [-1.591, -3.37, 8.834], [-6.418, -4.552, 8.831], [-3.186, -4.547, 8.842], [-4.803, -3.436, 8.914], [-8.04, -6.539, 10.125], [-5.96, -0.864, 10.533], [-3.678, -0.838, 10.55], [-4.793, -2.455, 10.601], [-6.546, -5.526, 10.608], [-3.141, -5.552, 10.614], [-4.831, -7.861, 11.579], [-1.669, -2.931, 11.692], [-4.915, -4.543, 12.841], [-4.922, -0.729, 13.329], [-6.828, -2.839, 14.567], [-7.776, -5.6, 15.678], [-1.436, -0.25, 15.845], [-4.705, -3.04, 16.623], [-4.484, 0.289, 18.708], [-4.371, -6.208, 19.003], [-7.94, -2.786, 19.301]]}}], "notes_on_the_results": {"notes": ["in cells 1 and 2 the two interfaces together are rich in the semiconductor's anions, as the search could choose among a face's endings and add atoms; a real contact with fewer to draw on could have another barrier", "in all of its cells the two crystals have mixed, so the interface isn't abrupt: the barrier there is that of the mixed layer found, and not of the contact's own crystal and face, and the interface energy includes the heat of that reaction, as far as this thin cell and short search let it go", "the search could add or remove atoms at the chemical potentials given, as if from a reservoir, and the interface energy includes what that gained; had the two crystals been their only source, with pure elements left over, the same cells would give 0.30 J/m², or less if those elements reacted in turn", "in cell 1 the thin contact has sheared, changed its structure or lost its order, as most atoms in its middle have left its crystal's sites, and the interface energy includes what that gained"]}, "run_times": ["structure search with the learned potential PET-MAD, 2 runs (117 to 126 atoms): 603 to 829 s each on 16 vCPUs (AMD EPYC).", "r²SCAN relaxation in our DFT code, 2 runs (117 to 126 atoms): 91 to 111 s each on 16 vCPUs (AMD EPYC).", "r²SCAN single point in our DFT code (117 atoms): 206 s on 16 vCPUs (AMD EPYC).", "r²SCAN single point in our DFT code (126 atoms): 93 s on 16 vCPUs (AMD EPYC)."]}